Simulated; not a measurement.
{"formula": "La2MgVO6", "space_group": "R-3", "property": "dielectric response", "method": {"name": "r²SCAN+U (U = 1 eV on V) finite displacements for the vibrations and the Born charges, by forces and Berry phases, and HSE06 perturbation theory for the electronic permittivity, at 0 K, in its magnetic order", "program": "dft", "known_error": "In our tests of this method on magnetic insulators in which HSE06 gave a value, most of them with a U, the electronic permittivity was typically 5% from the measured one (12 crystals, whose mean errors reached 10%), and the static one typically 7% (15, many measured at room temperature, whose mean errors reached 21%)."}, "notes": ["Perturbation theory here doesn't take r²SCAN with spin, so the electronic permittivity is HSE06's, on the same structure.", "The indices and the reflectance, at normal incidence, hold well below the gap and above the vibrations, and the polarisability is by Clausius and Mossotti's relation. A single permittivity is a mean over directions, and the single index and the reflectance follow from the mean electronic permittivity. The principal indices are listed lowest first, and the birefringence is their spread.", "Tensors have x along a and y in the plane of a and b, and a Born tensor is that of the atom at its site's listed position, with a row for each direction of the field.", "The listed frequencies are harmonic, at Γ and transverse, with each degenerate set given once, and a negative one is imaginary. Stability away from Γ wasn't calculated.", "The remaining notes are on the crystal's structure and ground state.", "r²SCAN+U can choose the wrong magnetic order, or give one to a crystal that really has none.", "A U can give moments to a compound with one d electron that really has none, as it does the metal SrVO₃, and VO₂, whose ions really pair."], "caution": "Some of these results are doubtful; see the notes after them.", "values": {"static_permittivity": null, "electronic_permittivity": 4.71, "ionic_permittivity": null, "refractive_index": 2.17, "principal_refractive_indices": [2.145, 2.185, 2.185], "birefringence": 0.04, "reflectance_below_the_gap": 0.136, "electronic_polarisability_Å3_per_formula_unit": 15.7, "static_permittivity_tensor": null, "electronic_permittivity_tensor": [[4.77, 0, 0], [0, 4.77, 0], [0, 0, 4.6]], "born_charges_e": [{"site": "La", "mean": 4.31, "tensor": [[4.46, 0.25, 0], [-0.25, 4.46, 0], [0, 0, 4.01]]}, {"site": "Mg", "mean": 2.49, "tensor": [[2.51, -0.11, 0], [0.11, 2.51, 0], [0, 0, 2.46]]}, {"site": "V", "mean": 4.78, "tensor": [[4.95, -0.49, 0], [0.49, 4.95, 0], [0, 0, 4.43]]}, {"site": "O", "mean": -2.65, "tensor": [[-2.45, -0.23, 0.31], [-0.26, -3.01, 0.45], [0.27, 0.53, -2.49]]}], "infrared_active_frequencies_cm-1": [117, 167, 257, 327, 358, 390, 407, 408, 536, 582], "permittivity_that_each_adds": null, "other_optical_frequencies_cm-1": [-37, 85, 114, 265, 286, 394, 455, 728], "highest_polar_longitudinal_frequency_cm-1": 712}, "structure": {"cell": {"a": 5.574, "c": 13.274}, "sites": [["La", "6c", 0, 0, 0.2503], ["Mg", "3a", 0, 0, 0], ["V", "3b", 0, 0, 0.5], ["O", "18f", 0.01, 0.4384, 0.2475]], "relaxed_in": "r²SCAN+U (U = 1 eV on V)", "starting_structure": "a calculated one from the Materials Project"}, "ground_state": {"method": "r²SCAN+U", "program": "dft", "energy_above_hull_meV_per_atom": 0, "magnetic_order": "ferromagnetic"}, "notes_on_the_results": {"notes": ["The static permittivity is too unsure to count as a result. A vibration at Γ is imaginary, at 37i cm⁻¹, so in r²SCAN+U the crystal would distort, unless zero-point motion or heat holds it. The ions' response holds only at a minimum. As calculated, the static permittivity would be 25.6 in the plane of a and b and 43.9 along c, with a mean of 31.7.", "The lowest optical vibration's kinetic energy is 87% O and 13% La, and the highest one's 100% O.", "Where the gap without exact exchange is narrow or closed, as it is here, HSE06's electronic permittivity can be far off.", "The structure's symmetry forbids piezoelectricity.", "For comparison, the crystal was relaxed again and calculated wholly in PBEsol, with a U of 2.4 eV on V. Its volume there is 1.5% smaller. Its gap on the k-mesh is then 1.19 eV. That gives a mean electronic permittivity of 5.81 and a static one of 34.6, with the lowest vibration at 31 cm⁻¹. That relaxation, and any run in PBEsol with phonons or Berry phases, count in this record's times, but not in its values."]}, "run_times": {"this_property": ["r²SCAN+U finite-difference Γ-point phonons with their ground state (10 atoms, 6×6×6 k-mesh, spin-polarised): 3.1 min on 16 vCPUs (AMD EPYC).", "r²SCAN+U single point with Berry-phase polarisation (10 atoms, 7×7×7 k-mesh, spin-polarised): 25 s on 4 vCPUs (AMD EPYC).", "r²SCAN+U single point with Berry-phase polarisation, 10 runs (10 atoms, 7×7×7 k-mesh, spin-polarised): 21 to 75 s each on 16 vCPUs, summing to 6.8 min.", "HSE06 single point (10 atoms, 4×4×4 k-mesh, spin-polarised): 68 s on 16 vCPUs (AMD EPYC).", "HSE06 DFPT permittivity and Born charges with their ground state (10 atoms, 4×4×4 k-mesh, further k-points of its own for the field's response, spin-polarised): 11 min on 16 vCPUs (Intel Xeon).", "PBEsol+U single point, 5 runs (10 atoms, spin-polarised): from 5 s (50 k-points, light settings) to 16 s (7×7×7 k-mesh) on 4 vCPUs (AMD EPYC), summing to 44 s.", "PBEsol+U search for the lowest filling of the orbitals, 2 runs (10 atoms, 3×3×3 k-mesh, spin-polarised, light settings): 4 to 53 s each on 4 vCPUs (AMD EPYC).", "PBEsol+U relaxation (10 atoms, 80 k-points, spin-polarised, 6 steps): 18 s on 4 vCPUs (AMD EPYC).", "PBEsol+U single point with band energies (10 atoms, 7×7×7 k-mesh, bands at 92 k-points, spin-polarised): 9 s on 16 vCPUs (AMD EPYC).", "PBEsol+U single point with band energies (10 atoms, 7×7×7 k-mesh, bands at 56 k-points, spin-polarised): 21 s on 4 vCPUs (Intel Xeon).", "PBEsol+U DFPT Γ-point phonons, permittivity and Born charges with their ground state (10 atoms, 6×6×6 k-mesh, further k-points of its own for the field's response, spin-polarised): 53 s on 16 vCPUs (AMD EPYC).", "Together these used 6.3 vCPU-hours."]}}